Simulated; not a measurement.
{"formula": "Ni2GaSe2S", "space_group": "Cc", "property": "relaxed structure and formation energy", "method": {"name": "r²SCAN", "program": "dft", "known_error": "On magnetic metals in our tests, it missed measured formation enthalpies by 0.08 eV per atom and volumes by 2% on average. Its competing phases and elements may have used any of our builds. Put on one zero, their energies agreed within 0.13 meV per atom in nine of ten, but about one magnetic run in fifty ended in another state."}, "notes": ["A learned potential took the relaxation's first steps, and DFT finished it. No distortion of lower symmetry was looked for, except any that an order of spins or orbitals brings, so the crystal may be unstable against one.", "The hull is built from a list of measured and predicted phases of these elements, in the same method. Most of those were relaxed by a learned potential and then loosely by DFT, which in a few left the potential's cell as it was.", "In our tests the cohesive energies of 22 transition metals missed by 0.4 eV per atom on average, and a compound carries its elements' errors in proportion.", "A label such as Ni1 counts that element's sites, in the structure's order.", "Our list of phases has no other structure of this formula, so none was compared.", "r²SCAN can give a metal moments that are too large, or that the real one lacks, and can choose the wrong order."], "caution": "Some of these results are doubtful; see the notes after them.", "values": {"formation_energy_eV_per_atom": -0.47, "energy_above_hull_meV_per_atom": 71, "cohesive_energy_eV_per_atom": 3.83, "band_gap_eV": 0.0, "states_at_fermi_level_per_eV_per_atom": 0.1, "unenhanced_sommerfeld_coefficient_mJ_per_K2_per_mol_of_atoms": 0.23, "density_g_per_cm3": 5.3, "volume_Å3_per_atom": 19.69, "magnetic_order": "antiferromagnetic", "kind_of_order_is_decided_in_this_method": true, "net_moment_μB_per_formula_unit": 0.0, "dimensions_of_bonding": 3, "is_polar": true, "nearest_neighbours_Å": {"Ni–S": 2.2, "Ga–S": 2.29, "Ni–Se": 2.37, "Ga–Se": 2.4}, "neighbours": {"Ni1": "2 S at 2.20 and 2.26 Å and 2 Se at 2.41 and 2.43 Å [NiS₂Se₂ tetrahedron, angles 102 to 125°]", "Ni2": "1 S at 2.20 Å and 3 Se (1 at 2.37, 1 at 2.39 and 1 at 2.45 Å) [NiSSe₃ tetrahedron, angles 99 to 130°]", "Ga": "1 S at 2.29 Å and 3 Se (1 at 2.40, 1 at 2.43 and 1 at 2.44 Å) [GaSSe₃ tetrahedron, angles 105 to 115°]", "Se1": "2 Ga at 2.43 and 2.44 Å and 2 Ni at 2.43 and 2.45 Å", "Se2": "3 Ni (1 at 2.37, 1 at 2.39 and 1 at 2.41 Å) and 1 Ga at 2.40 Å", "S": "3 Ni (2 at 2.20 and 1 at 2.26 Å) and 1 Ga at 2.29 Å"}, "shortest_distances_of_other_pairs_Å": {"Ni–Ni": 3.24, "Ni–Ga": 3.71, "Ga–Ga": 3.8}, "lowest_mixture_of_other_formulas": [{"formula": "NiGa2Se4", "space_group": "P-3m1", "share_of_atoms": 0.583, "formation_energy_eV_per_atom": -0.619, "structure_is_from": "our own calculations"}, {"formula": "Ni3S2", "space_group": "R32", "share_of_atoms": 0.417, "formation_energy_eV_per_atom": -0.432, "structure_is_from": "the Materials Project"}], "energy_above_that_mixture_meV_per_atom": 71}, "structure": {"cell": {"a": 6.968, "b": 11.283, "c": 6.484, "beta": 112.04}, "sites": [["Ni", "4a", 0, 0.0624, 0], ["Ni", "4a", 0.0167, 0.2248, 0.5195], ["Ga", "4a", 0.0077, 0.4118, 0.0106], ["Se", "4a", 0.3703, 0.0926, 0.1054], ["Se", "4a", 0.375, 0.2628, 0.623], ["S", "4a", 0.3606, 0.4187, 0.1262]], "relaxed_in": "r²SCAN", "before_relaxation": {"source": "a calculated one from the Open Quantum Materials Database", "space_group": "Cc", "cell": {"a": 6.666, "b": 11.357, "c": 6.591, "beta": 110.3}, "sites": [["Ni", "4a", 0, 0.0724, 0], ["Ni", "4a", 0.0172, 0.2373, 0.5226], ["Ga", "4a", 0.036, 0.4112, 0.0282], ["Se", "4a", 0.3805, 0.0915, 0.1272], ["Se", "4a", 0.3855, 0.2642, 0.6461], ["S", "4a", 0.4085, 0.419, 0.1475]]}}, "notes_on_the_results": {"notes": ["The states at the Fermi level are averaged over about 0.1 eV. Its bands overlap so little that this average may be what gives it most of them, so they and the Sommerfeld coefficient are only rough.", "Through its 2 Se and 2 S, Ni1 shares corners with 7 Ni (Ni–S/Se–Ni 95 to 123°) and 5 Ga. Through its 3 Se and 1 S, Ni2 shares corners with 7 Ni (Ni–S/Se–Ni 95 to 123°) and 5 Ga. Through its 3 Se and 1 S, Ga shares corners with 10 Ni and 2 Ga (Ga–Se–Ga 103°).", "The formation energy is relative to ferromagnetic fcc Ni, α-Ga, trigonal Se and orthorhombic S₈.", "Any gap is under 0.05 eV, as the valence and conduction bands touch or nearly do.", "Its bands, in r²SCAN, touch or overlap only slightly, and that functional can close a real gap."]}, "run_times": {"relaxation_and_ground_state": ["The learned potential PET-OMat, first guess at the structure, which DFT may not use (12 atoms): 10 s on 4 vCPUs (AMD EPYC).", "r²SCAN single point, 2 runs (12 atoms): 30 s (36 k-points, spin-polarised) and 34 s (192 k-points, light settings) on 4 vCPUs (AMD EPYC).", "r²SCAN single point, 16 runs (spin-polarised): from 22 s (12 atoms, 192 k-points, light settings) to 1.9 min (12 atoms, 448 k-points) on 16 vCPUs (AMD EPYC), summing to 12 min.", "r²SCAN relaxation, 5 runs: from 25 s (12 atoms, 180 k-points, 6 steps) to 1.7 min (24 atoms, 90 k-points, spin-polarised, 6 steps) on 16 vCPUs (AMD EPYC), summing to 6.2 min.", "r²SCAN single point with band energies, 2 runs (12 atoms, 448 k-points, spin-polarised): 1.7 min (bands at 60 k-points) and 2.5 min (bands at 490 k-points) on 16 vCPUs (AMD EPYC).", "Together these used 6.0 vCPU-hours."]}}